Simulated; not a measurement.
{"formula": "MgHgS2", "space_group": "P3m1", "property": "large polarons", "method": {"name": "r²SCAN, by Fröhlich's model and Feynman's solution of it, from the band masses, the Born charges and the vibrations at Γ", "program": "dft", "known_error": "In our tests on six simple semiconductors and halides, the electrons' coupling lay within 20% of the value that follows from measurements in five (listed by Devreese, arXiv:cond-mat/0004497) and was half of it in CuCl (whose measured phonon we took from memory), and holes, edges of d or f bands and compounds of Pb, Bi or Po weren't tested."}, "notes": ["Spin–orbit coupling is left out. Where an edge is made of the levels of Hg, other than s levels, it can change that carrier's mass severalfold, and the other values change with the mass.", "Masses are in electron masses, at the polar phonons' energy from each band edge, and α is the Fröhlich coupling. The model leaves out short-range forces, which can trap a carrier whatever its α."], "caution": "Some of these results are doubtful; see the notes after them.", "structure": {"cell": {"a": 4.108, "c": 6.66}, "sites": [["Mg", "1a", 0, 0, 0], ["Hg", "1b", "1/3", "2/3", 0.4892], ["S", "1a", 0, 0, 0.6309], ["S", "1b", "1/3", "2/3", 0.105]], "relaxed_in": "r²SCAN", "starting_structure": "a calculated one from the Open Quantum Materials Database"}, "values": {"electron_frohlich_coupling": 0.76, "electron_polaron_binding_meV": 23, "electron_polaron_mass_m_e": 0.17, "hole_frohlich_coupling": 1.8, "hole_polaron_binding_meV": 56, "hole_polaron_mass_m_e": 1.5, "mean_longitudinal_polar_phonon_meV": 30}, "ground_state": {"method": "r²SCAN", "program": "dft", "energy_above_hull_meV_per_atom": 40, "magnetic_order": "none"}, "notes_on_the_results": {"notes": ["ε∞ is 5.72 and ε₀ is 11.4, and 1/ε∞ − 1/ε₀, as a mean over directions, is 0.0870. The longitudinal polar modes that screen most lie between 6 and 46 meV. One mean stands for them only roughly.", "Electrons, at Γ: the conductivity mass is 0.15, and α uses ⟨√m⟩² = 0.15. Summed over the polar modes, α is 0.76, and with a mean phonon of 30 meV the length √(ħ/2mω) is 28.9 Å. The polaron is bound by 23.0 meV, and its mass is 0.17.", "Holes, at Γ: the conductivity mass is 1.0, and α uses ⟨√m⟩² = 0.87, over 2 bands. Summed over the polar modes, α is 1.80, and with a mean phonon of 31 meV the length √(ħ/2mω) is 11.9 Å. The polaron is bound by 56.3 meV, and its mass is 1.5. With the band's anisotropy, the coupling is taken to add to the polaron's mass as α = 2.23 would in a round band. The bands' mixing, which is left out, would make the polaron heavier. By direction and band, the masses run from about 0.15 to 4.0 or more, so one mass stands for them only roughly.", "With so narrow a calculated gap, ε∞ and a light band's mass can be far off, and the polarons' values with them.", "The remaining notes are on the crystal's structure and ground state.", "Another structure of this formula, one from Alexandria in space group Pna2_1, lies 5 meV per atom below the crystal.", "Without spin–orbit coupling, a narrow gap in r²SCAN of a compound of Sb, Te, Hg or Tl can be too wide as well as too narrow."]}, "run_times": {"this_property": ["r²SCAN DFPT Γ-point phonons, permittivity and Born charges with their ground state (4 atoms, 288 k-points, 1,125-point k-mesh for the density and further k-points of its own for the field's response): 25 s on 16 vCPUs (AMD EPYC).", "r²SCAN single point with band energies (4 atoms, 144 k-points, bands at 56 k-points): 6 s on 4 vCPUs (AMD EPYC).", "Together these used 7.1 vCPU-minutes."]}}